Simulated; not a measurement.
{"formula": "CsBaAcBr6", "space_group": "P-31c", "property": "relaxed structure and formation energy", "method": {"name": "r²SCAN+rVV10", "program": "dft", "known_error": "On compounds with a large volume per atom in our tests, it missed measured formation enthalpies by 0.06 eV per atom and volumes by 1.7% on average."}, "notes": ["A learned potential took the relaxation's first steps, and DFT finished it. No distortion of lower symmetry was looked for, except any that an order of spins or orbitals brings, so the crystal may be unstable against one.", "The values with spin–orbit coupling rest on a further run, with no atom moved. All the others leave it out.", "The hull is built from a list of measured and predicted phases of these elements, in the same method. Most of those were relaxed by a learned potential and then loosely by DFT, which in a few left the potential's cell as it was.", "The formation energy is relative to bcc Cs, bcc Ba, fcc Ac and solid Br₂.", "Our list of phases has no other structure of this formula, so none was compared.", "Actinium has no stable isotope, so this crystal is radioactive.", "The gap of a halide in r²SCAN+rVV10 is typically 25 to 35% too narrow, by our tests."], "values": {"formation_energy_eV_per_atom": -2.261, "energy_above_hull_meV_per_atom": 126, "cohesive_energy_eV_per_atom": 4.01, "band_gap_eV": 5.14, "gap_is_direct": true, "least_direct_gap_eV": 5.14, "density_g_per_cm3": 3.91, "volume_Å3_per_atom": 46.08, "magnetic_order": "none", "formation_energy_with_spin_orbit_eV_per_atom": -2.256, "band_gap_with_spin_orbit_eV": 5.05, "least_direct_gap_with_spin_orbit_eV": 5.05, "dimensions_of_bonding": 3, "is_polar": false, "nearest_neighbours_Å": {"Ac–Br": 3.04, "Ba–Br": 3.21, "Cs–Br": 3.58}, "neighbours": {"Cs": "6 Br at 3.58 Å [CsBr₆ octahedron, angles 82 to 98°]", "Ba": "6 Br at 3.21 Å [BaBr₆ octahedron, angles 77 to 95°]", "Ac": "6 Br at 3.04 Å [AcBr₆ octahedron, angles 82 to 95°]", "Br": "1 Ac at 3.04 Å, 1 Ba at 3.21 Å and 1 Cs at 3.58 Å"}, "lowest_mixture_of_other_formulas": [{"formula": "Cs2AcBr5", "space_group": "Pnma", "share_of_atoms": 0.444, "formation_energy_eV_per_atom": -2.255, "structure_is_by_analogy": true}, {"formula": "BaBr2", "space_group": "Pnma", "share_of_atoms": 0.333, "formation_energy_eV_per_atom": -2.556, "structure_is_from": "the Materials Project"}, {"formula": "AcBr3", "space_group": "P6_3/m", "share_of_atoms": 0.222, "formation_energy_eV_per_atom": -2.394, "structure_is_from": "the Materials Project"}], "energy_above_that_mixture_meV_per_atom": 126}, "structure": {"cell": {"a": 8.311, "c": 13.864}, "sites": [["Cs", "2b", 0, 0, 0], ["Ba", "2c", "1/3", "2/3", 0.25], ["Ac", "2d", "2/3", "1/3", 0.25], ["Br", "12i", 0.0156, 0.3822, 0.627]], "relaxed_in": "r²SCAN+rVV10", "before_relaxation": {"source": "a calculated one from the Alexandria database", "space_group": "P-31c", "cell": {"a": 8.374, "c": 14.993}, "sites": [["Cs", "2b", 0, 0, 0], ["Ba", "2c", "1/3", "2/3", 0.25], ["Ac", "2d", "2/3", "1/3", 0.25], ["Br", "12i", 0.0179, 0.3804, 0.6357]]}}, "notes_on_the_results": {"notes": ["Through its 6 Br, Ba shares edges with 3 Ac. Through its 6 Br, Ac shares edges with 3 Ba. That count leaves out Cs.", "No moments survive from a start with parallel spins.", "The band gap is direct, at Γ."]}, "run_times": {"relaxation_and_ground_state": ["The learned potential PET-MAD, first guess at the structure, which DFT may not use (18 atoms): 18 s on 4 vCPUs (Intel Xeon).", "r²SCAN+rVV10 single point, 2 runs (18 atoms, 12 k-points): 69 s and 1.9 min (spin-polarised) on 4 vCPUs (Intel Xeon).", "r²SCAN+rVV10 relaxation, 3 runs (18 atoms): from 49 s (48 k-points, 2 steps) to 3.3 min (12 k-points, 11 steps) on 16 vCPUs (Intel Xeon), summing to 5.0 min.", "r²SCAN+rVV10 single point with band energies, 2 runs (18 atoms, 18 k-points): 28 s (bands at 11 k-points) and 35 s (bands at 30 k-points) on 16 vCPUs (Intel Xeon).", "r²SCAN+rVV10+SOC single point with band energies (18 atoms, 12 k-points, bands at 7 k-points): 2.6 min on 16 vCPUs (Intel Xeon).", "Together these used 2.5 vCPU-hours."]}}